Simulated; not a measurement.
{"formula": "C18H14HgN4S2", "space_group": "P-1", "property": "Bader charges", "method": {"name": "r²SCAN+rVV10, with Bader's analysis of the density", "program": "our DFT code", "known_error": "In our tests on over 100 crystals, our DFT code's and VASP's mean charges of an element differed by 0.01 e in the median, and by about 0.3 e at most, in perchlorates, where our DFT code's match a calculation with all the electrons."}, "notes": ["Sites are numbered by element in the order of the structure's list, and are given only where an element's atoms differ by 0.05 e or more.", "A Bader charge is not an oxidation state: in a salt it's usually smaller, and in an alloy it also counts how the atoms share the space.", "Our own script averages the atoms' charges, and gives any maximum of the density on a bond between two like atoms of a non-metal or metalloid to those atoms.", "The values leave out spin–orbit coupling."], "caution": "The crystal's structure or ground state is in some doubt; see the notes after the results.", "values": {"mean_charges_e": {"Hg": 0.75, "C": 0.16, "N": -1.3, "H": 0.13, "S": -0.11}, "charges_of_unlike_sites_e": {"C1": 0.46, "C2": -0.18, "C3": -0.18, "C4": -0.03, "C5": 0.44, "C6": 0.41, "C7": -0.08, "C8": 0.42, "C9": -0.04, "C10": -0.01, "C11": -0.08, "C12": 0.51, "C13": -0.03, "C14": -0.07, "C15": 0.41, "C16": 0.41, "C17": 0.5, "C18": -0.07, "N1": -1.28, "N2": -1.27, "N3": -1.33, "N4": -1.33, "H1": 0.08, "H2": 0.09, "H3": 0.07, "H4": 0.08, "H5": 0.07, "H6": 0.48, "H7": 0.06, "H8": 0.47, "H9": 0.07, "H10": 0.1, "H11": 0.11, "H12": 0.06, "H13": 0.07, "H14": 0.07}, "mean_basin_volumes_Å3": {"Hg": 23.7, "C": 10.5, "N": 12.9, "H": 6.1, "S": 28.6}}, "structure": {"cell": {"a": 7.361, "b": 8.143, "c": 14.117, "alpha": 102.36, "beta": 91.5, "gamma": 98.09}, "sites": [["Hg", "2i", 0.0269, 0.409, 0.2168], ["C", "2i", 0.0589, 0.722, 0.0083], ["C", "2i", 0.0557, 0.3628, 0.5741], ["C", "2i", 0.1062, 0.2136, 0.0011], ["C", "2i", 0.0958, 0.1338, 0.422], ["C", "2i", 0.1263, 0.6965, 0.4075], ["C", "2i", 0.1346, 0.2936, 0.4857], ["C", "2i", 0.1922, 0.7659, 0.0881], ["C", "2i", 0.1849, 0.1243, 0.9173], ["C", "2i", 0.1789, 0.1421, 0.8208], ["C", "2i", 0.2218, 0.1286, 0.3494], ["C", "2i", 0.2722, 0.7881, 0.4747], ["C", "2i", 0.2955, 0.5986, 0.9601], ["C", "2i", 0.2859, 0.028, 0.7687], ["C", "2i", 0.3423, 0.6886, 0.0571], ["C", "2i", 0.3341, 0.2854, 0.3684], ["C", "2i", 0.354, 0.9418, 0.8333], ["C", "2i", 0.3754, 0.707, 0.3268], ["C", "2i", 0.43, 0.7936, 0.4235], ["N", "2i", 0.1277, 0.6182, 0.9316], ["N", "2i", 0.1954, 0.65, 0.3173], ["N", "2i", 0.2832, 0.3813, 0.4509], ["N", "2i", 0.2958, 0.0032, 0.9222], ["H", "2i", -0.0084, 0.0316, 0.43], ["H", "2i", 0.11, 0.2329, 0.7938], ["H", "2i", 0.1796, 0.8495, 0.157], ["H", "2i", 0.2328, 0.0226, 0.2904], ["H", "2i", 0.2611, 0.8341, 0.5515], ["H", "2i", 0.314, 0.9553, 0.9819], ["H", "2i", 0.3147, 0.0115, 0.693], ["H", "2i", 0.3302, 0.5066, 0.4768], ["H", "2i", 0.3786, 0.5234, 0.9113], ["H", "2i", 0.4397, 0.8431, 0.8231], ["H", "2i", 0.4454, 0.3357, 0.3297], ["H", "2i", 0.4717, 0.6986, 0.0973], ["H", "2i", 0.4605, 0.6851, 0.2654], ["H", "2i", 0.4326, 0.1489, 0.548], ["S", "2i", 0.1911, 0.5244, 0.6549], ["S", "2i", 0.219, 0.2313, 0.1118]], "relaxed_in": "r²SCAN+rVV10", "starting_structure": "a measured one from the Crystallography Open Database"}, "ground_state": {"method": "r²SCAN+rVV10", "program": "our DFT code", "energy_above_hull_meV_per_atom": 247, "magnetic_order": "none"}, "notes_on_the_results": {"notes": ["The remaining notes are on the crystal's structure and ground state.", "Its volume ends 5% smaller than in the measured structure from which it began. The calculation leaves out thermal and zero-point expansion.", "In our tests on crystals of molecules, so narrow a gap in r²SCAN+rVV10 was typically 25 to 40% narrower than HSE06's, which may itself be too narrow."]}, "run_times": {"this_property": ["Our DFT code, r²SCAN+rVV10 single point with Bader charges (78 atoms, 60 k-points): 98 s on 16 vCPUs (Intel Xeon)."]}}